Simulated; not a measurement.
{"material": "amorphous SiO₂/largely crystalline HfO₂ with an oxide layer of 75% Ti and 25% Ge", "family": "dipole layers between amorphous silica and largely crystalline hafnia", "design": {"dopant": "Ti", "codopant": "Ge", "share": 25}, "added_cations_1e14_per_cm2": {"Ge": 1.81, "Ti": 5.44}, "method": "Learned potentials made this structure. NEP89 quenched the two films, and PET-MAD relaxed them, and then, with every mass set to 25 u, melted the middle of the stack at 5000 K, held it at 3200 K for 4.5 ps, cooled it to 1400 K in 9 ps and then to 100 K, and relaxed it. r²SCAN at 500 eV (PAW, Γ point, dipole correction) then relaxed it for up to 12 steps, towards 0.12 eV/Å. Atoms tagged 0 stayed where the potentials put them, and those tagged 2 moved as one body. The undoped stacks' and crystalline oxides' values were calculated beforehand in the DFT code, with the same PAW files. A threshold shift is the vacuum step of a blank, which is the same stack with a layer of HfO₂, less this stack's.", "check_against_measurements": "This method missed its check: for six elements, differences between mean shifts were 0.32 V off, where 0.25 was allowed and predicting no change gives 0.44. That supports a large change's direction, and not its size. The other quantities are unchecked. No measured shift was compared for Ge. Measured with Ti alone, in other stacks: about +0.25 V for 1 nm of its oxide (Maeng et al., Applied Physics Letters 96, 082905, 2010).", "limits": "There is no silicon channel, gate metal or fixed charge, and the layer was put at the interface by hand. The potentials have no explicit long-range electrostatics. PET-MAD's energies favour large dipoles more than r²SCAN's do, so it probably exaggerates differences between layers. The slab's free faces can set its gap. The melt's height is fixed by an assumed volume for each oxide, which the added thickness mostly repeats.", "note": "This is one small glass. Its step scatters from glass to glass by 0.6 to 1.2 V, depending on the layer, so only the mean of many is a prediction. A state's shares are as the DFT code divides it among the atoms, and another division would give other shares.", "zero_of_the_shifts": "The blank only adds HfO₂ to HfO₂, which should shift nothing, yet its vacuum step lies 0.26 ± 0.05 V from that of the stack with no layer, for an unknown cause. So the zero of these shifts is unsure by about that much, and those from the blank were mostly more negative than the measured ones. This layer's mean shift is negative from the blank and positive from the stack with no layer, so the calculation doesn't show which way it moves a threshold.", "threshold_shift_of_all_cells_V": {"mean": -0.078, "standard_error": 0.054, "cells": 124, "mean_from_the_stack_with_no_layer": 0.187}, "r2SCAN": {"vacuum_step_hafnia_less_silica_eV": -1.721, "slab_gap_eV": 3.168, "highest_filled_state_shares": {"O": 0.94, "Si": 0.0, "Hf": 0.04, "Ti": 0.02, "Ge": 0.0}, "lowest_empty_state_shares": {"O": 0.21, "Si": 0.01, "Hf": 0.02, "Ti": 0.75, "Ge": 0.01}, "threshold_shift_V": -0.137, "largest_force_left_eV_per_angstrom": 0.04, "dopants": {"Ge": {"effective_coordination_number": 3.93, "oxygen_bond_angstrom": 1.755, "share_of_its_oxygens_on_Si": 0.38, "share_of_its_oxygens_on_Hf": 0.5}, "Ti": {"effective_coordination_number": 4.77, "oxygen_bond_angstrom": 1.888, "share_of_its_oxygens_on_Si": 0.28, "share_of_its_oxygens_on_Hf": 0.64}}, "Si_O_Si_bridges": 43, "oxygens_on_one_Si": 10, "O_O_bonds": 0}, "structure_from_the_learned_potentials": {"cell_angstrom": [10.5, 10.5, 29.0], "elements": "O O Si O Si O O O O O Si Si O O O O O O O Si O O Si O O O O O Si O O O O Si O Si O Si O O Si O O O Si O O O Si O Si Si Si Si Si O O O O O O O O O Si Si Si Si O Si O Si Hf O O O Hf Hf O O O O O O Hf Hf O O O O O O O O O O O O O O O Hf Hf O O Hf Hf O O Hf Hf O O O Hf O O Hf Hf Hf O Hf O O O O O Hf O O Hf Hf O Hf O O O O Hf Hf O O Hf Hf O Ti O Ge Ge Ti Ti O O O O Ti O O O O O O Ti Ti O O O O", "tags": "000100110111100000111011001101010000010101100100101111111100111110000000112212212121222121111221222222112111122221221122112121122211211112121112111111111111111111111111", "positions_angstrom": [[3.497, 2.172, 6.281], [4.709, 10.22, 8.608], [0.591, 2.062, 8.643], [7.5, 2.611, 9.165], [2.102, 1.363, 6.291], [1.678, 7.81, 5.183], [0.766, 2.213, 10.231], [4.424, 5.551, 13.69], [9.574, 1.588, 8.299], [8.627, 0.703, 10.612], [7.025, 4.037, 9.704], [9.37, 5.343, 11.488], [5.811, 3.791, 10.768], [1.025, 2.388, 5.626], [9.637, 4.157, 6.374], [4.038, 8.484, 5.835], [7.383, 0.137, 8.25], [5.687, 0.768, 6.441], [5.27, 8.306, 10.262], [4.673, 6.549, 12.427], [9.981, 6.504, 10.55], [10.448, 8.305, 8.916], [4.621, 1.01, 9.595], [8.232, 4.686, 10.542], [1.365, 6.654, 7.564], [8.922, 6.267, 7.994], [7.8, 7.679, 9.792], [2.413, 7.977, 9.811], [2.509, 8.99, 5.941], [7.255, 8.949, 11.933], [2.26, 10.498, 5.416], [3.322, 1.014, 10.564], [4.19, 7.248, 8.212], [8.236, 1.189, 9.118], [9.948, 6.637, 5.648], [6.011, 10.142, 7.582], [7.526, 5.428, 5.954], [3.949, 7.44, 9.82], [5.747, 3.474, 6.356], [3.262, 0.014, 13.554], [4.978, 2.168, 6.895], [8.751, 5.912, 12.875], [0.116, 4.353, 11.748], [4.911, 2.234, 8.538], [9.001, 5.64, 6.502], [6.245, 6.598, 11.918], [5.216, 6.1, 6.316], [1.629, 1.094, 7.839], [0.61, 2.831, 11.72], [0.963, 3.523, 8.003], [7.418, 9.524, 13.411], [9.278, 7.205, 9.275], [5.957, 2.448, 11.666], [5.159, 5.54, 15.178], [6.674, 7.846, 10.94], [3.887, 6.282, 11.001], [4.204, 8.028, 12.936], [1.977, 2.603, 12.535], [6.573, 4.87, 8.409], [2.074, 9.091, 7.494], [7.435, 2.423, 12.298], [5.827, 1.117, 10.701], [10.012, 1.967, 12.512], [4.767, 2.357, 12.743], [8.611, 1.321, 12.114], [6.244, 4.941, 6.802], [4.938, 7.596, 6.844], [1.471, 7.997, 8.489], [6.199, 8.6, 7.116], [1.042, 6.544, 5.964], [1.518, 5.007, 5.681], [0.704, 3.779, 6.4], [9.971, 8.701, 19.709], [4.551, 2.547, 20.075], [6.338, 6.462, 22.002], [9.838, 3.939, 21.812], [6.294, 3.608, 19.66], [8.087, 5.346, 22.294], [8.083, 9.226, 23.748], [8.035, 10.276, 19.891], [6.337, 3.937, 21.81], [8.094, 5.005, 20.155], [2.837, 6.461, 22.003], [1.329, 1.269, 16.373], [4.586, 5.347, 22.294], [1.086, 0.099, 22.28], [8.09, 6.787, 23.814], [9.778, 1.522, 17.85], [9.836, 1.218, 21.994], [10.017, 7.019, 18.427], [8.056, 7.745, 19.833], [0.082, 9.473, 17.898], [5.004, 5.201, 19.935], [4.584, 9.226, 23.752], [4.587, 6.786, 23.817], [0.941, 4.982, 20.093], [6.334, 9.19, 21.798], [4.585, 3.973, 23.763], [9.837, 6.464, 21.992], [4.585, 1.531, 23.808], [9.837, 9.192, 21.796], [6.338, 7.936, 23.384], [6.438, 8.474, 16.442], [6.827, 4.587, 17.834], [2.837, 9.187, 21.798], [8.11, 6.232, 18.445], [9.726, 3.568, 19.675], [0.911, 2.433, 19.746], [0.068, 3.394, 15.371], [1.086, 5.347, 22.293], [9.837, 7.934, 23.379], [1.088, 3.973, 23.765], [1.086, 1.53, 23.811], [4.549, 8.818, 15.746], [2.837, 7.936, 23.385], [2.836, 1.213, 21.992], [7.956, 2.172, 16.274], [4.473, 0.993, 18.639], [9.837, 2.68, 23.392], [6.336, 2.679, 23.39], [8.06, 2.455, 19.682], [1.218, 0.855, 18.34], [8.085, 3.972, 23.766], [6.013, 10.058, 13.996], [2.835, 3.937, 21.809], [4.54, 7.748, 19.919], [10.043, 10.376, 15.242], [4.585, 0.097, 22.278], [1.082, 6.785, 23.814], [6.336, 1.214, 21.996], [7.791, 0.938, 18.144], [2.692, 3.479, 19.76], [8.086, 1.53, 23.812], [2.826, 8.838, 19.734], [1.052, 10.246, 20.159], [6.16, 7.318, 18.123], [1.176, 7.673, 20.1], [1.085, 9.225, 23.75], [9.674, 8.746, 16.23], [8.086, 0.1, 22.279], [6.089, 2.094, 18.112], [8.154, 7.272, 16.656], [6.283, 8.811, 19.726], [2.836, 2.679, 23.388], [8.32, 4.848, 15.488], [8.312, 6.483, 14.562], [4.431, 5.909, 16.575], [7.17, 3.713, 16.287], [4.397, 9.31, 14.103], [10.267, 4.949, 16.151], [4.332, 6.309, 18.429], [5.762, 4.016, 15.301], [8.024, 9.771, 16.877], [5.923, 9.972, 18.044], [8.422, 0.237, 13.259], [3.288, 1.401, 12.377], [2.931, 10.148, 18.23], [4.614, 10.293, 20.233], [9.506, 4.55, 17.908], [2.931, 5.025, 18.608], [6.333, 6.69, 15.014], [2.787, 7.404, 18.215], [10.197, 1.603, 15.908], [1.335, 6.246, 18.633], [10.042, 6.785, 15.183], [1.216, 5.649, 16.897], [2.881, 2.156, 18.242], [8.033, 8.48, 14.496]]}, "structure_after_r2SCAN": {"cell_angstrom": [10.5, 10.5, 29.0], "elements": "O O Si O Si O O O O O Si Si O O O O O O O Si O O Si O O O O O Si O O O O Si O Si O Si O O Si O O O Si O O O Si O Si Si Si Si Si O O O O O O O O O Si Si Si Si O Si O Si Hf O O O Hf Hf O O O O O O Hf Hf O O O O O O O O O O O O O O O Hf Hf O O Hf Hf O O Hf Hf O O O Hf O O Hf Hf Hf O Hf O O O O O Hf O O Hf Hf O Hf O O O O Hf Hf O O Hf Hf O Ti O Ge Ge Ti Ti O O O O Ti O O O O O O Ti Ti O O O O", "tags": "000100110111100000111011001101010000010101100100101111111100111110000000112212212121222121111221222222112111122221221122112121122211211112121112111111111111111111111111", "positions_angstrom": [[3.497, 2.172, 6.281], [4.709, 10.22, 8.608], [0.591, 2.062, 8.643], [7.438, 2.566, 9.071], [2.102, 1.363, 6.291], [1.678, 7.81, 5.183], [0.826, 2.095, 10.225], [4.646, 5.288, 13.492], [9.574, 1.588, 8.299], [8.62, 0.709, 10.615], [7.071, 3.998, 9.655], [9.514, 5.182, 11.335], [5.9, 3.815, 10.776], [1.025, 2.388, 5.626], [9.637, 4.157, 6.374], [4.038, 8.484, 5.835], [7.383, 0.137, 8.25], [5.687, 0.768, 6.441], [5.245, 8.3, 10.244], [4.794, 6.377, 12.299], [10.022, 6.451, 10.495], [10.448, 8.305, 8.916], [4.639, 1.008, 9.595], [8.416, 4.502, 10.37], [1.365, 6.654, 7.564], [8.922, 6.267, 7.994], [7.844, 7.726, 9.766], [2.41, 7.943, 9.816], [2.509, 8.99, 5.941], [7.144, 9.013, 11.862], [2.26, 10.498, 5.416], [3.37, 0.951, 10.603], [4.19, 7.248, 8.212], [8.236, 1.189, 9.118], [9.948, 6.637, 5.648], [6.011, 10.142, 7.582], [7.526, 5.428, 5.954], [3.945, 7.406, 9.805], [5.747, 3.474, 6.356], [3.604, -0.158, 13.581], [4.978, 2.168, 6.895], [8.822, 5.605, 12.72], [0.31, 4.261, 11.621], [4.911, 2.234, 8.538], [9.001, 5.64, 6.502], [6.348, 6.537, 11.763], [5.216, 6.1, 6.316], [1.629, 1.094, 7.839], [0.686, 2.703, 11.714], [0.963, 3.523, 8.003], [7.621, 9.309, 13.35], [9.297, 7.202, 9.259], [5.988, 2.457, 11.657], [5.445, 5.216, 14.937], [6.675, 7.86, 10.864], [3.951, 6.176, 10.9], [4.291, 7.812, 12.892], [1.996, 2.373, 12.588], [6.573, 4.87, 8.409], [2.074, 9.091, 7.494], [7.448, 2.407, 12.321], [5.86, 1.137, 10.682], [10.007, 1.941, 12.498], [4.783, 2.337, 12.71], [8.602, 1.292, 12.128], [6.244, 4.941, 6.802], [4.938, 7.596, 6.844], [1.471, 7.997, 8.489], [6.199, 8.6, 7.116], [1.042, 6.544, 5.964], [1.518, 5.007, 5.681], [0.704, 3.779, 6.4], [10.244, 8.272, 19.409], [4.857, 2.085, 19.812], [6.64, 5.978, 21.719], [10.14, 3.454, 21.529], [6.611, 3.157, 19.388], [8.39, 4.862, 22.011], [8.386, 8.741, 23.465], [8.37, 9.817, 19.575], [6.64, 3.453, 21.527], [8.394, 4.572, 19.86], [3.139, 5.977, 21.721], [1.633, 0.962, 16.108], [4.889, 4.863, 22.011], [1.388, -0.385, 21.997], [8.393, 6.302, 23.531], [10.078, 1.139, 17.554], [10.139, 0.734, 21.711], [10.301, 6.567, 18.186], [8.34, 7.297, 19.567], [0.318, 9.075, 17.587], [5.287, 4.728, 19.675], [4.887, 8.742, 23.469], [4.89, 6.302, 23.534], [1.236, 4.534, 19.824], [6.637, 8.705, 21.516], [4.888, 3.488, 23.48], [10.14, 5.98, 21.709], [4.887, 1.046, 23.526], [10.14, 8.708, 21.514], [6.64, 7.452, 23.102], [6.659, 8.183, 16.198], [7.115, 4.169, 17.577], [3.139, 8.703, 21.515], [8.396, 5.833, 18.145], [10.035, 3.147, 19.381], [1.219, 2.001, 19.464], [0.349, 3.083, 15.072], [1.388, 4.862, 22.01], [10.14, 7.45, 23.096], [1.39, 3.489, 23.482], [1.389, 1.046, 23.528], [4.614, 8.366, 15.748], [3.139, 7.451, 23.102], [3.138, 0.729, 21.71], [8.262, 1.837, 16.006], [4.772, 0.572, 18.375], [10.139, 2.196, 23.109], [6.639, 2.195, 23.108], [8.372, 2.022, 19.405], [1.509, 0.451, 18.053], [8.388, 3.488, 23.484], [6.3, 9.442, 14.306], [3.138, 3.453, 21.526], [4.831, 7.289, 19.676], [10.404, 10.097, 14.868], [4.888, -0.387, 21.995], [1.384, 6.301, 23.531], [6.639, 0.73, 21.713], [8.109, 0.538, 17.849], [3.005, 3.046, 19.478], [8.389, 1.046, 23.53], [3.119, 8.405, 19.446], [1.341, 9.797, 19.864], [6.442, 6.893, 17.866], [1.471, 7.238, 19.808], [1.388, 8.741, 23.468], [9.953, 8.481, 15.846], [8.389, -0.384, 21.996], [6.393, 1.663, 17.84], [8.425, 7.036, 16.404], [6.573, 8.35, 19.456], [3.139, 2.195, 23.105], [8.608, 4.563, 15.323], [8.566, 6.204, 14.396], [4.725, 5.466, 16.35], [7.471, 3.364, 16.008], [4.521, 8.983, 14.152], [10.581, 4.625, 15.89], [4.642, 5.883, 18.194], [6.102, 3.709, 14.976], [8.286, 9.509, 16.444], [6.242, 9.548, 17.792], [8.374, 0.201, 13.266], [3.383, 1.252, 12.422], [3.211, 9.738, 17.962], [4.911, 9.832, 19.947], [9.824, 4.137, 17.624], [3.214, 4.612, 18.356], [6.586, 6.415, 14.798], [3.101, 6.976, 17.952], [10.506, 1.293, 15.613], [1.633, 5.826, 18.381], [10.33, 6.464, 14.947], [1.546, 5.285, 16.616], [3.197, 1.742, 17.962], [8.512, 8.173, 14.071]]}, "run_times": ["melt and quench of 2 cells with the learned potential PET-MAD, 64 runs (168 atoms): 2,078 to 5,121 s each on 4 vCPUs (AMD EPYC, Intel Xeon).", "r²SCAN relaxation, 128 runs (168 atoms): 101 to 669 s each on 16 vCPUs (AMD EPYC, Intel Xeon).", "HSE06 single point, 4 runs (168 atoms): 376 to 597 s each on 16 vCPUs (AMD EPYC)."]}